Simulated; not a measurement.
{"formula": "Ag2SnSe3", "space_group": "Imm2", "property": "surface energy and work function", "of": {"face": "(1 1 0)", "termination": "half a plane of Se, with Ag at 0.66 Å, Se at 1.33 Å and Sn at 2.00 Å beneath it as cut"}, "method": {"name": "r²SCAN+rVV10 on a slab", "program": "dft"}, "notes": ["The cut leaves half of one plane on each side, and a face that ends in a whole plane can have very different values.", "The cut breaks 7.3 Ag–Se (2.61 to 2.66 Å) and 2.4 Sn–Se (2.66 Å) bonds per nm², for the two new faces together.", "The slab is bare and stoichiometric. A learned potential (PET-OMat) chose its cut and starting positions, from which r²SCAN+rVV10 relaxed it.", "The values leave out spin–orbit coupling.", "The remaining notes are on the crystal's structure and ground state.", "r²SCAN+rVV10 puts Cu's and Ag's filled d levels too high, so such a compound's gap is typically 0.6 to 1.1 eV too narrow, and can close."], "caution": "Some of these results are doubtful; see the notes after them.", "values": {"surface_energy_J_per_m2": null, "work_function_eV": null}, "structure": {"cell": {"a": 4.216, "b": 12.638, "c": 6.156}, "sites": [["Ag", "4d", 0, 0.3357, 0], ["Sn", "2a", 0, 0, 0.0338], ["Se", "2b", 0, 0.5, 0.2707], ["Se", "4d", 0, 0.1679, 0.2512]], "relaxed_in": "r²SCAN+rVV10", "starting_structure": "a calculated one from the Open Quantum Materials Database", "slab": {"atoms": 48, "thickness_A": 16.0, "surface_cell": {"a": 6.16, "b": 13.32, "gamma": 90.0}}}, "ground_state": {"method": "r²SCAN+rVV10", "program": "dft", "energy_above_hull_meV_per_atom": 34, "magnetic_order": "none"}, "notes_on_the_results": {"notes": ["More than 3.5 Å below the face, neighbouring atoms move 0.6 Å against each other as the slab relaxes, so it may no longer be a piece of this crystal. So its figures are unreliable, and none is given as a value.", "The remaining notes are on the crystal's structure and ground state.", "Another structure of this formula, one built by analogy in space group Cc, lies 16 meV per atom below the crystal."], "on_the_method": {"known_error": "None applies, since it gives no value."}}, "run_times": {"this_property": ["The learned potential PET-OMat, first guess at the structure, which DFT may not use (6 atoms): 10 s on 4 vCPUs (AMD EPYC).", "The learned potential PET-OMat, screening and relaxations of candidate slabs, 3 runs (at most 112 atoms): from 36 s (1 face) to 3.1 min (14 faces) on 16 vCPUs (AMD EPYC), summing to 4.8 min.", "r²SCAN+rVV10 relaxation in a fixed cell, 5 runs (cell with vacuum): from 49 s (18 atoms, 54 k-points, 5 steps) to 6.5 min (48 atoms, 20 k-points, 11 steps) on 16 vCPUs (AMD EPYC), summing to 17 min.", "r²SCAN+rVV10 single point, 10 runs: from 37 s (6 atoms, 1,287 k-points) to 3.0 min (48 atoms, 40 k-points, cell with vacuum) on 16 vCPUs, summing to 16 min.", "r²SCAN+rVV10 single point with band energies (24 atoms, 72 k-points, bands at 20 k-points, cell with vacuum): 2.7 min on 16 vCPUs (AMD EPYC).", "Together these used 11 vCPU-hours.", "These runs were for 5 cuts of its faces together."]}}